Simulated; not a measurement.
{"formula": "Ba2CuPtO6", "space_group": "P-3m1", "property": "magnetocrystalline anisotropy and orbital moments", "method": {"name": "r²SCAN with spin–orbit coupling, by second variation with a local stand-in for r²SCAN's exchange–correlation kernel in the spins' response", "program": "dft", "known_error": "On 20 ferromagnetic metals in our tests, given their measured structures and orders, it had the measured easy direction for 15 and the anisotropy constant within a factor of two for 10, but another order can reverse its sign."}, "notes": ["These values belong to the calculated collinear order, which may well not be the real one, and another order would have others.", "The finest k-mesh has 3,072 points, with 88 empty bands and a smearing of 0.1 eV.", "The remaining notes are on the crystal's structure and ground state.", "r²SCAN+U can choose the wrong magnetic order, or give one to a crystal that really has none."], "caution": "The crystal's structure or ground state is in some doubt; see the notes after the results.", "structure": {"cell": {"a": 5.705, "c": 5.098}, "sites": [["Ba", "2d", "1/3", "2/3", 0.2388], ["Cu", "1a", 0, 0, 0], ["Pt", "1b", 0, 0, 0.5], ["O", "6i", 0.1548, 0.8452, 0.7492]], "relaxed_in": "r²SCAN+U (U = 3 eV on Cu)", "starting_structure": "a calculated one from the Alexandria database"}, "values": {"anisotropy_constant_MJ_per_m3": null}, "ground_state": {"method": "r²SCAN+U", "program": "dft", "energy_above_hull_meV_per_atom": 63, "magnetic_order": "ferromagnetic", "kind_of_order_is_decided_in_this_method": false}, "notes_on_the_results": {"notes": ["None of the figures below is given as a value, since it is an oxide or a halide that comes out as a metal, which is often false and then spoils the anisotropy.", "Spin–orbit coupling is added to the collinear state by second variation. In r²SCAN the spin moments within atomic spheres are Cu 0.74, Pt −0.12, O 0.10 μB. This calculation leaves out the U, so its moments and gap differ from the ground state's. The net spin moment gives μ₀M = 0.10 T.", "The easy axis comes out as c. Spins at right angles to it, along a, cost 24.54 meV per magnetic atom more, so K = 27.35 MJ/m³, to within about 3.49 from the k-points and their smearing.", "Orbital moments within atomic spheres, in second variation, with the spins along c and then along a, and positive where parallel to the atom's spin: Cu 0.059 and 0.036; Pt 0.221 and −0.010; O −0.015 and 0.000 μB.", "The remaining notes are on the crystal's structure and ground state.", "The magnetic order is undecided, since the lowest states are too close to rank with confidence.", "The crystal comes out as a metal with its U, which suits insulators: a U favours moments, and an order of charges or orbitals that would open a gap can be missed.", "Spin–orbit coupling takes the ground state's density of states at the Fermi level from 0.44 to 0.17 per eV per atom."]}, "run_times": {"this_property": ["r²SCAN single point with force-theorem magnetic anisotropy, 2 runs (10 atoms, 384 k-points, spin-polarised): 23 s and 64 s (3,072-point k-mesh for the non-self-consistent bands) on 16 vCPUs (AMD EPYC).", "pymatgen, Ewald sums of magnetic dipoles: 1 s on 4 vCPUs (Intel Xeon).", "Together these used 23 vCPU-minutes."]}}